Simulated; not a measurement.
{"formula": "CrFeP2", "space_group": "Pmn2_1", "property": "plasma frequency and Fermi velocity", "method": {"name": "r²SCAN", "program": "The DFT code and BoltzTraP2 26.3.1", "known_error": "In our tests on 28 metals, its plasma frequencies missed the measured ones by 13% in the median and were mostly too high, most of all in the magnets Fe and FeSn, at 1.7 and 2.6 times the measured."}, "notes": ["BoltzTraP2 interpolated the bands from 340 irreducible k-points. The sums over the Fermi surface are at 300 K, without spin–orbit coupling. The plasma frequency is Drude's, unscreened. All electrons are taken to have one mean free path λ, which isn't calculated. Correlations that make electrons heavier are left out.", "These are the figures of the magnetic order that is given, and can change much with that order.", "The remaining notes are on the crystal's structure and ground state.", "r²SCAN puts the magnetic metals Cr, Fe and Co too low in energy beside many of their compounds, so one that has been made can seem unstable, most of all where that element is among its competing phases.", "r²SCAN can give a metal moments that are too large, or that the real one lacks, and can choose the wrong order."], "caution": "The crystal's structure or ground state is in some doubt; see the notes after the results.", "structure": {"cell": {"a": 3.248, "b": 5.192, "c": 5.854}, "sites": [["Cr", "2a", 0, 0.2447, 0], ["Fe", "2a", 0, 0.7479, 0.1036], ["P", "2a", 0, 0.0669, 0.3739], ["P", "2a", 0, 0.5565, 0.7269]], "relaxed_in": "r²SCAN", "starting_structure": "a calculated one from the Open Quantum Materials Database"}, "values": {"plasma_frequency_eV": 2.73, "rms_fermi_velocity_1e5_m_per_s": 3.32, "resistivity_times_mean_free_path_1e-16_ohm_m2": 23.9, "lowest_plasma_frequency_eV": 1.95, "highest_plasma_frequency_eV": 3.47, "resistivity_times_mean_free_path_along_best_axis_1e-16_ohm_m2": 13.8, "resistivity_times_mean_free_path_along_worst_axis_1e-16_ohm_m2": 45.9, "spin_polarisation_of_current_percent": 33}, "ground_state": {"method": "r²SCAN", "program": "dft", "energy_above_hull_meV_per_atom": 55, "magnetic_order": "ferromagnetic"}, "notes_on_the_results": {"notes": ["The plasma frequency is 3.47 eV along a, 2.55 along c and 1.95 along b, with a root mean square of 2.73.", "The resistivity times λ is 13.8 × 10⁻¹⁶ Ω m² along a, 31.7 along c and 45.9 along b, with a harmonic mean of 23.9.", "The mean plasma frequency is 2.23 eV for the majority spin and 1.59 eV for the minority spin, which add in squares. In these sums the two spins have 0.10 and 0.22 states per eV and atom, with root-mean-square velocities of 4.88 and 2.31 × 10⁵ m/s. With one relaxation time, the current's spin polarisation is 33%, in favour of the majority spin.", "The remaining notes are on the crystal's structure and ground state.", "Another structure of this formula, one from the Materials Project in space group Pmc2_1, lies 16 meV per atom below the crystal."]}, "run_times": {"this_property": ["r²SCAN single point with band energies, 3 runs (8 atoms, 896 k-points, spin-polarised): from 18 s (bands at 140 k-points) to 28 s (bands at 340 k-points) on 16 vCPUs, summing to 71 s.", "BoltzTraP2, band interpolation and Boltzmann transport, 2 runs (8 atoms): 5 s (6 bands, 140 irreducible k-points) and 6 s (7 bands, 340 irreducible k-points) on 4 vCPUs (Intel Xeon).", "Together these used 20 vCPU-minutes."]}}